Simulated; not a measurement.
{"property": "adsorption energy beyond DFT", "adsorbate": "SiMe3(NMe2)", "adsorbate_name": "(dimethylamino)trimethylsilane", "adsorbate_formula": "C5H15NSi", "surface": "bare α-Al₂O₃(0001)", "series": ["Adsorption of trimethylsilyl compounds, Me3SiX, on bare α-Al₂O₃(0001), changing the group X", "Adsorption of SiMe3(NMe2) on bare oxides, changing the oxide", "Adsorption of SiMe3(NMe2) on bare Al₂O₃, changing its form and face", "Adsorption of SiMe3(NMe2) on α-Al₂O₃(0001), changing how the surface is ended"], "definition": "The energy of the slab with one adsorbate, less those of the relaxed clean slab and the free adsorbate, so that a negative one means binding. It has no zero-point, thermal or spin–orbit term.", "slab": "The slab was cut from the bulk crystal, with 4 Al–O₃–Al layers, of which the lowest is held. Its back is bare and relaxed. Its cell has 56 Al and 84 O, and one adsorbate on one side, which is 0.73 per nm².", "structures": "A value beyond DFT is from single points on r²SCAN+rVV10's lattice and structures, and not at its own minimum. The structure with the adsorbate is the lowest found in which it stays whole, from poses that learned potentials proposed. Its N is bonded to 1 Al of the surface.", "methods": {"RPA": "Exact exchange and the RPA's correlation on PBEsol's orbitals, with PAW, cutoffs of 570 eV for the orbitals and 200 eV for the response, and the DFT code's own corrections for that cutoff and for the mesh. It takes the whole slab, without spin, in a cell 24 Å high, with the Γ point, and the free adsorbate in a box. rSE adds renormalised single excitations.", "the functionals": "Plane-wave PAW DFT, with a dipole correction and Gaussian smearing of 0.01 eV, extrapolated to none. r²SCAN+rVV10 relaxed the slabs at a cutoff of 570 eV with the Γ point. rev-vdW-DF2, RPBE-D3, HSE06-D3 and ωB97M-V are self-consistent single points on those structures, at 510 eV (570 for ωB97M-V). D3 is the dftd3 library's, with zero damping for RPBE and Becke–Johnson damping for HSE06. The free adsorbate is in a box, at Γ, relaxed from a conformer that the learned potential OrbMol chose. The DFT code's cutoffs are the middle of a smooth edge, and its single points have its search for lower electronic states. The slab's runs have no spin, and that with the adsorbate was tested for a magnetic state."}, "known_errors": {"beyond DFT": "This sort of face and adsorbate is unchecked against measurements. Against 25 measured energies of small molecules on bare MgO, TiO₂ and ZnO, RPA+rSE erred by 0.15 eV (24%) on average, nearly all by binding too strongly, which met our marks; RPA erred by 0.09 eV (15%) on average, which met our marks; r²SCAN+rVV10 erred by 0.12 eV (20%) in the same cases. In 76 adsorptions on covalent faces, mostly weak ones (with a median of 0.4 eV), correcting a cluster to CCSD(T) moved RPA+rSE by 0.03 eV (6%) on average, and the RPA alone lay 0.09 eV (17%) from the result. In tests of convergence alone, a finer mesh or a higher response cutoff moved the RPA by 0.01 eV (1%) on average.", "the functionals": "Against 25 measured energies of small molecules on bare MgO, TiO₂ and ZnO, r²SCAN+rVV10 passed our check. It missed them by 0.12 eV on average (20% of their mean), always binding too strongly, and changes between like cases by 0.08 eV (23%). The other methods' errors in the energies were 9% in rev-vdW-DF2, 17% in RPBE-D3, 24% in HSE06-D3 and 19% in ωB97M-V. None of those adsorbates had Si, so this case counts as unchecked. In 76 adsorptions of molecules on silicon and, less often, its oxide and nitride, mostly weak ones, the mean differences from our values corrected to CCSD(T) were 8% (0.05 eV) for r²SCAN+rVV10, 10% for rev-vdW-DF2, 12% for ωB97M-V, 15% for RPBE-D3 and 17% for HSE06-D3. In 70 random cases, two searches that were at least as thorough as this one differed by over 0.05 eV in five (by up to 1.2 eV, or about 50%), and in a sixth only one of them found a minimum with the molecule whole. So a lower structure is missed in a few per cent or more. In 25 cases, 1.3 to 2 times the area moved the energy by 0.02 eV on average (1%), and 0.19 at most. In 27 cases on nine crystalline faces, a slab half as thick again moved it by 0.01 eV on average (1%) and 0.08 at most, but on rutile TiO₂(110) the thickness moved it by up to 0.3 eV (12%)."}, "adsorption_energy_eV": {"RPA+rSE": -2.3, "RPA": -2.08, "r²SCAN+rVV10": -2.36, "rev-vdW-DF2": -2.15, "RPBE-D3": -2.26, "HSE06-D3": -2.55, "ωB97M-V": -2.45}, "agreement": "All the methods agree on the sign.", "parts_of_RPA+rSE_eV": {"without_correlation": -0.68, "RPA_correlation": -1.4, "single_excitations": -0.22}, "structure": {"about": "In Å, from the slab's nearest atom, with z along the outward normal.", "cell_ang": [[12.576, 0.0, 0.0], [-6.288, 10.891, 0.0], [0.0, 0.0, 28.0]], "adsorbate": ["Si 0.24 -1.33 2.96", "C -1.13 -2.53 2.58", "H -1.14 -2.81 1.53", "H -0.97 -3.44 3.17", "H -2.11 -2.13 2.85", "C 1.91 -2.00 2.55", "H 2.05 -2.97 3.04", "H 2.71 -1.35 2.90", "H 2.03 -2.15 1.47", "C 0.16 -0.87 4.77", "H 0.93 -0.15 5.06", "H 0.34 -1.77 5.36", "H -0.81 -0.47 5.08", "C -1.37 0.78 2.29", "N -0.03 0.18 1.98", "C 1.01 1.20 2.29", "H -2.16 0.10 1.96", "H -1.48 1.71 1.73", "H -1.46 0.99 3.36", "H 2.00 0.80 2.05", "H 0.97 1.48 3.35", "H 0.85 2.08 1.67"], "nearest_atoms_of_the_slab": ["Al 0.00 0.00 0.00", "O 3.19 -2.62 -0.52", "O -2.01 -3.69 -0.52", "O -0.26 1.62 -0.54", "O 0.62 -3.00 -0.50", "O 1.54 -0.58 -0.53", "O 2.29 2.04 -0.51", "O -1.27 -1.04 -0.53", "O -2.92 0.97 -0.51", "Al -0.89 -2.56 -1.39", "O 0.68 4.07 -0.51", "O -2.19 3.58 -0.51", "Al -3.59 -3.11 -0.42", "Al 1.78 -2.05 -1.66", "Al -1.77 2.05 -1.38", "Al 4.49 -1.55 -0.42", "Al 0.90 -4.67 -0.45", "Al 0.89 2.57 -1.66", "O -3.86 -1.45 -0.51", "O 4.20 0.11 -0.51", "Al 2.66 0.51 -1.38", "Al 3.60 3.12 -0.45", "O -0.41 -5.73 -0.51", "Al -4.50 1.56 -0.45", "Al -2.67 -0.51 -1.65", "O 2.48 -5.26 -0.51", "Al -0.90 4.67 -0.44", "Al 3.59 -4.14 -1.38"]}, "run_times": ["the RPA on PBEsol's orbitals, in the DFT code (162 atoms): 69 s on one H200.", "the RPA on PBEsol's orbitals, in the DFT code (140 atoms): 72 s on one H100.", "the RPA on PBEsol's orbitals, for the free adsorbate, in the DFT code (22 atoms): 42 s on one H200."]}